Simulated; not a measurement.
{"molecule": "ScCl2I", "what": "The cross section and rate for the ionisation of dichloroiodoscandium by electrons, with its polarisability, in the gas", "formula": "Cl2ISc", "about": "Each species is calculated as one molecule in vacuum, in its lowest form found. Molecules are chosen to fill series, and some have never been made.", "series": ["The ions of MCl2I, in the gas", "The ions of ScCl2X, in the gas", "The ions of ScCl₃₋ₙIₙ, in the gas"], "method": {"structure": "The lowest form found of the neutral, a singlet, from starts that the learned potential OrbMol-v2 proposed. It was relaxed in ωB97X-D3(BJ), in PySCF.", "cross_section": "The binary-encounter-Bethe (BEB) model of Kim and Rudd (Phys. Rev. A 50, 3954), a formula with no fitted constant, on the binding and kinetic energies of Hartree–Fock orbitals from PySCF 2.15.1. Those are in def2-TZVP. The level with the largest share (93%) of the orbital that ωB97X-D3(BJ)'s ion lacks is moved to ωB97M-V's vertical ionisation energy, as is any that lies above that, and the others keep Hartree–Fock's energies, which are often too deep. The rates depend strongly on those levels, so they're rougher than the peak. It's the total over all the ions that a collision gives, but leaves out excitation followed by autoionisation. Orbitals of like energies are listed together. Atoms beyond Ne have that basis uncontracted, and SBKJC core potentials, after Huo and Kim (Chem. Phys. Lett. 319, 576). Ionisation from those cores is left out.", "on_G₀W₀'s_levels": "The same sum, on ωB97X-D3(BJ)'s orbitals in that basis, with their binding energies from PySCF's G₀W₀ (density-fitted, by analytic continuation), and with no level moved. Each estimates a band of the photoelectron spectrum, without spin–orbit coupling, though beyond about 20 eV a real band often breaks up into satellites. Levels that DFT puts deeper than 40 eV only keep DFT's energies, and are marked so. A level's make-up is Löwdin's, in the free atoms' orbitals.", "dipole_and_polarisability": "ωB97M-V without its VV10 term, in PySCF, with all electrons in x2c-TZVPPall and diffuse functions. The polarisability is the electronic part alone, from the dipole in small static fields."}, "checks_against_measurements": ["On 1 measured peak cross section of a transition metal's compound, BEB on Hartree–Fock's levels is off by 0.30 Å² (2.0%), but that is too few to judge. BEB on G₀W₀'s levels is off by 9.7%.", "The rates, and the cross sections away from the peak, aren't checked.", "On 23 measured first photoelectron bands of transition metals' compounds (mostly closed shells), G₀W₀ is off by a mean of 0.25 eV (2.6%) and at most 0.7 eV, which passes the limit of 5% that was set beforehand. Their deeper levels aren't checked.", "On 16 measured polarisabilities (of hydrides, halides, three metallocenes and OsO4), ωB97M-V is off by a mean of 0.31 Å³ (3.6%), which passes the limit of 6% that was set beforehand, as do its trends. It had no case like this one, so this counts as unchecked."], "vertical_ionisation_energy_eV": {"ωB97M-V": 9.97, "PBE0-D3(BJ)": 9.92, "r²SCAN-D4": 9.8, "B2GP-PLYP-D3(BJ)": 9.99, "CCSD(T)": 10.05}, "Hartree–Fock_orbitals_[binding_eV,kinetic_eV,electrons]": [[10.6, 13.5, 2, "moved to the ionisation energy"], [10.7, 13.1, 2], [11.8, 17.6, 2], [12.8, 22.5, 2], [13.1, 22.4, 6], [13.9, 28.1, 2], [14.4, 24.8, 2], [24.2, 11.0, 2], [29.2, 15.9, 4], [46.9, 57.1, 6], [74.6, 32.6, 2]], "BEB_cross_section_Å²": {"10 eV": 0.00589, "12 eV": 0.662, "15 eV": 2.83, "20 eV": 6.66, "30 eV": 11.0, "50 eV": 13.9, "70 eV": 14.2, "100 eV": 13.4, "200 eV": 10.1, "500 eV": 5.76, "1000 eV": 3.45}, "its_peak": {"eV": 64, "Å²": 14.2}, "BEB_rate_coefficient_for_Maxwellian_electrons_m³_per_s": {"kT = 2 eV": {"value": 4.2e-16, "with_the_methods'_highest_and_lowest_ionisation_energies": [4.1e-16, 4.4e-16]}, "kT = 3 eV": {"value": 3.6e-15, "with_the_methods'_highest_and_lowest_ionisation_energies": [3.5e-15, 3.7e-15]}, "kT = 5 eV": {"value": 2.3e-14, "with_the_methods'_highest_and_lowest_ionisation_energies": [2.3e-14, 2.3e-14]}, "kT = 10 eV": {"value": 1.1e-13, "with_the_methods'_highest_and_lowest_ionisation_energies": [1.1e-13, 1.1e-13]}}, "on_G₀W₀'s_levels": {"G₀W₀_levels_[binding_eV,kinetic_eV,electrons,make-up]": [[10.3, 14.2, 4, "88% I 5p"], [11.2, 19.1, 2, "82% I 5p"], [12.0, 22.7, 2, "92% Cl 3p"], [12.4, 23.3, 6, "88% Cl 3p"], [12.9, 30.0, 2, "87% Cl 3p"], [13.3, 25.8, 2, "84% Cl 3p"], [20.9, 11.3, 2, "90% I 5s"], [24.5, 16.1, 4, "90% Cl 3s"], [41.1, 56.4, 6, "99% Sc 3p", "DFT's"], [64.1, 32.3, 2, "99% Sc 3s", "DFT's"]], "BEB_cross_section_Å²": {"12 eV": 0.739, "15 eV": 3.49, "20 eV": 7.53, "30 eV": 12.3, "50 eV": 15.4, "70 eV": 15.6, "100 eV": 14.6, "200 eV": 11.1, "500 eV": 6.26, "1000 eV": 3.74}, "its_peak": {"eV": 62, "Å²": 15.7}, "BEB_rate_coefficient_for_Maxwellian_electrons_m³_per_s": {"kT = 2 eV": 5e-16, "kT = 3 eV": 4.2e-15, "kT = 5 eV": 2.6e-14, "kT = 10 eV": 1.3e-13}, "agreement": "Its first level, at 10.22 eV, is within 1% of ωB97M-V's vertical ionisation energy without its spin–orbit shift. Its peak is 10% above that on Hartree–Fock's levels, and its rate at kT = 3 eV is 17% above theirs."}, "in_ωB97M-V": {"dipole_moment_D": 0.06, "mean_polarisability_Å³": 14.5}, "atoms_in_ωB97X-D3(BJ)_Å": "Sc 0.000 0.000 0.000; Cl 1.048 -1.324 -1.506; Cl -0.008 2.243 -0.295; I -1.204 -1.052 2.065", "run_times": ["ωB97X-D3(BJ) relaxations of a neutral species, with its vibrations, and its single points in four functionals and with spin–orbit coupling, and its ions at that structure, its Hartree–Fock orbitals and its dipole in small fields, in PySCF (4 atoms): 540 s on 4 vCPUs (AMD EPYC).", "ωB97X-D3(BJ) single points of a neutral and its cation, with the neutral's Hartree–Fock orbitals and G0W0 levels, in PySCF (4 atoms): 64 s on 4 vCPUs (Intel Xeon)."]}